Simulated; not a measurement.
{"formula": "Al5As2PSe3", "space_group": "Pmm2", "property": "effective masses", "method": {"name": "r²SCAN without spin–orbit coupling or phonons, as the bare bands' conductivity masses, averaged over each edge's carriers at 300 K", "program": "The DFT code and BoltzTraP2 26.3.1", "known_error": "In our tests against HSE06 with spin–orbit coupling, r²SCAN's mean masses were 8% off for the electrons of 12 semiconductors and 13% off for the holes of nine, which were mostly too light."}, "notes": ["A carrier's mass is the harmonic mean over directions.", "The distance to the next band is the least at one k-point, among the states within 0.1 eV of the edge.", "Values are capped at 50 mₑ. A heavier mass is only rough, and the interpolation's noise can make it far too light.", "Coordinates of k are in the reciprocal axes of the conventional cell.", "The remaining notes are on the crystal's structure and ground state.", "The gap in r²SCAN is typically 20 to 30% too narrow, by our tests."], "values": {"electron_mass_mₑ": 0.44, "electron_masses_by_direction_mₑ": {"along a": 0.33, "along c": 0.4, "along b": 0.74}, "electron_density_of_states_mass_mₑ": 0.6, "effective_density_of_conduction_states_at_300_K_per_cm3": 1.2e+19, "conduction_bottom_at": "zone-boundary point k = (0.5, 0.5, 0)", "distance_to_the_next_conduction_band_eV": 0.12, "hole_mass_mₑ": 1.1, "hole_masses_by_direction_mₑ": {"along a": 0.39, "along c": 4.4, "along b": "over 50"}, "hole_density_of_states_mass_mₑ": 2.6, "effective_density_of_valence_states_at_300_K_per_cm3": 1e+20, "valence_top_at": "Γ", "distance_to_the_next_valence_band_eV": 0.7}, "structure": {"cell": {"a": 3.923, "b": 11.793, "c": 5.609}, "sites": [["Al", "1a", 0, 0, 0], ["Al", "2g", 0, 0.3412, 0.0043], ["Al", "2h", 0.5, 0.1637, 0.5115], ["As", "2g", 0, 0.1695, 0.2539], ["P", "1c", 0.5, 0, 0.7572], ["Se", "1b", 0, 0.5, 0.2478], ["Se", "2h", 0.5, 0.3379, 0.7401]], "relaxed_in": "r²SCAN", "starting_structure": "a calculated one, made by putting other elements into a structure from the Materials Project or the Crystallography Open Database and relaxing it with the learned potential PET-OMat"}, "ground_state": {"method": "r²SCAN", "program": "dft", "energy_above_hull_meV_per_atom": 6, "magnetic_order": "none"}, "notes_on_the_results": {"notes": ["Holes, whose edge lies at Γ: 0.39 mₑ along a, 4.39 along c and 600 along b, with a harmonic mean of 1.08. Their density-of-states mass, with all bands and valleys, is 2.55 mₑ. At the edge's own wavevector, the next band lies 0.76 eV lower. Among the states within 0.1 eV of the edge, that vertical distance falls to about 0.70 eV."]}, "run_times": {"this_property": ["r²SCAN single point with band energies (11 atoms, 32 k-points, bands at 50 k-points): 21 s on 4 vCPUs (AMD EPYC).", "r²SCAN single point with band energies, 5 runs (11 atoms, 32 k-points): from 14 s (bands at 254 k-points) to 31 s (bands at 171 k-points) on 16 vCPUs (AMD EPYC), summing to 1.9 min.", "BoltzTraP2, band interpolation and Boltzmann transport (11 atoms, 3 bands, 697 irreducible k-points): 19 s on 4 vCPUs (AMD EPYC).", "Together these used 33 vCPU-minutes."]}}